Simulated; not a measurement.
{"formula": "IrSiS", "space_group": "P2_1/c", "property": "point defect", "of": {"defect": "S vacancy"}, "method": {"name": "DD-RSH-CAM supercell at one k-point, with the atoms held where r²SCAN left them after a search in PBEsol, and corrected for its size", "program": "VASP 6.6.1, with our DFT code for the band gap and the permittivities, and pydefect 0.10.1 for the correction", "known_error": "Seven anion vacancies' levels were 0.2 eV from measured ones on average."}, "notes": ["Charges from +2 to −2 were calculated, in a supercell of 72 atoms whose images lie 11.2 Å apart. There, at one mean-value k-point, away from Γ, VASP relaxed 16 defect structures with PBEsol, and then, with r²SCAN, the best at each charge that the defect held. A relaxation stops, often at its first step in the second functional, once it is predicted to gain under 4 meV more in the first or 8 meV in the second, and that gain is counted. One that runs out of steps may have up to 50 meV left. The size correction (after Kumagai and Oba) uses a static permittivity of 15.9 to 17.2 by axis.", "This method has missed carriers that trap themselves on low-spin Co in its oxides, so it may miss one on Ir here, and a level near a band edge may in truth be deeper.", "The remaining notes are on the crystal's structure and ground state.", "The gap in r²SCAN is typically 20 to 30% too narrow, by our tests."], "caution": "Some of these results are doubtful; see the notes after them.", "structure": {"cell": {"a": 5.861, "b": 5.896, "c": 5.954, "beta": 111.6}, "sites": [["Ir", "4e", 0.2283, 0.005, 0.2079], ["Si", "4e", 0.1606, 0.1304, 0.8164], ["S", "4e", 0.3392, 0.6126, 0.1355]], "relaxed_in": "r²SCAN", "starting_structure": "a guess, made by putting other elements into another crystal's structure, and relaxing or resizing it with learned potentials"}, "values": {"host_band_gap_eV": 1.62, "stable_charges": [2, 1, 0, -1, -2], "transition_levels": [{"charges": "+2/+1", "above_valence_band_eV": 0.43, "below_conduction_band_eV": 1.19}, {"charges": "+1/0", "above_valence_band_eV": 0.56, "below_conduction_band_eV": 1.06}, {"charges": "0/-1", "above_valence_band_eV": 1.21, "below_conduction_band_eV": 0.41}, {"charges": "-1/-2", "above_valence_band_eV": 1.31, "below_conduction_band_eV": 0.31}]}, "ground_state": {"method": "r²SCAN", "program": "our DFT code", "energy_above_hull_meV_per_atom": 0, "magnetic_order": "none"}, "notes_on_the_results": {"notes": ["VASP then ran DD-RSH-CAM on five of the defect's structures and on the perfect cell, with the atoms held. Those are the states that were stable in r²SCAN or might become so, and the hybrid hasn't tested any other charge. The valence-band top is the perfect cell's highest level, moved by r²SCAN's step from its k-point to the true top, and the gap of 1.6 eV is DD-RSH-CAM's by our DFT code. These values leave out spin–orbit coupling, which narrows the ground state's gap by 0.08 eV. DD-RSH-CAM's share of exact exchange falls from 100% at short range to 8% at long range, which is the inverse of the crystal's electronic permittivity, and is half way between at 0.3 Å. Where a band edge is made of d levels whose shell isn't full, DD-RSH-CAM's gap can be far too wide: by 1 to 3 eV in the monoxides from MnO to NiO (Liu et al., 2020, J. Phys.: Condens. Matter 32, 015502). In our tests it is 0.7 eV too wide in TiO₂, whose shell is empty, and in LiCoO₂, whose cobalt has no moment, it is 6.5 eV where HSE06 gives 4.2.", "As the Fermi level rises through the gap, the defect's charge goes from +2 to +1, then 0, then −1, then −2. (+2/+1) lies 0.43 eV above the valence-band top and 1.19 eV below the conduction-band bottom. (+1/0) lies 0.56 eV above the valence-band top and 1.06 eV below the conduction-band bottom. (0/−1) lies 1.21 eV above the valence-band top and 0.41 eV below the conduction-band bottom. (−1/−2) lies 1.31 eV above the valence-band top and 0.31 eV below the conduction-band bottom.", "Counting from the valence-band top, the study from r²SCAN's energies, in HSE06's gap of 1.8 eV, has (+2/+1) at 0.57 eV; (+1/0) at 0.70 eV; (0/−2) at 1.44 eV. That puts (+2/+1) 1.24 eV, (+1/0) 1.11 eV and (0/−2) 0.37 eV below HSE06's conduction-band bottom. Not all of that study's levels are settled.", "At a charge of 0, its nearest Si (at first 2.27 Å away) moves about 0.05 Å inwards, and its 3 nearest Ir (at first 2.44 to 2.48 Å away) move by under 0.05 Å on average. At a charge of −1, with one unpaired electron and 39% of the atoms' spin on one Ir, its nearest Si (at first 2.27 Å away) moves about 0.15 Å inwards, and its 3 nearest Ir (at first 2.44 to 2.48 Å away) move by under 0.05 Å on average. At a charge of +1, with one unpaired electron and 44% of the atoms' spin on five Ir and two Si, its nearest Si (at first 2.27 Å away) moves about 0.2 Å outwards, and its 3 nearest Ir (at first 2.44 to 2.48 Å away) move about 0.05 Å outwards. At a charge of −2, its nearest Si (at first 2.27 Å away) moves about 0.3 Å inwards, and its 3 nearest Ir (at first 2.44 to 2.48 Å away) move by up to 0.5 Å inwards. At a charge of +2, its nearest Si (at first 2.27 Å away) moves about 0.3 Å outwards, and its 3 nearest Ir (at first 2.44 to 2.48 Å away) move about 0.1 Å outwards.", "The charges +1 and −1 are stable by 0.07 eV at most, which is within this method's error, so they may not all be stable."]}, "run_times": {"this_property": ["Our DFT code, r²SCAN DFPT permittivity and Born charges with their ground state (12 atoms, 128 k-points, further k-points of its own for the field's response): 67 s on 16 vCPUs (AMD EPYC).", "Our DFT code, RPA@r²SCAN dielectric matrix at one q-point with its ground state (12 atoms, 4 k-points, 798 empty bands, 150 eV screening cutoff): 12 s on 16 vCPUs (Intel Xeon).", "Our DFT code, DD-RSH-CAM single point (12 atoms, 80 k-points): 74 s on 16 vCPUs (Intel Xeon).", "Our DFT code, DD-RSH-CAM's screened stand-in single point with band energies (12 atoms, 80 k-points, bands at 7 k-points): 2.5 min on 16 vCPUs (Intel Xeon).", "Our DFT code, r²SCAN single point (12 atoms, 48 k-points): 5 s on 4 vCPUs (AMD EPYC).", "Our DFT code, HSE06 single point with band energies (12 atoms, 80 k-points, bands at 7 k-points): 2.7 min on 16 vCPUs (Intel Xeon).", "Our DFT code, r²SCAN single point with band energies (12 atoms, 96 k-points, bands at 4 k-points): 16 s on 4 vCPUs (Intel Xeon).", "Our DFT code, r²SCAN DFPT Γ-point phonons, permittivity and Born charges with their ground state (12 atoms, 128 k-points, further k-points of its own for the field's response): 1.7 min on 16 vCPUs (AMD EPYC).", "pydefect, finite-size charge corrections, 21 runs: 1 to 4 s each on 4 vCPUs (AMD EPYC), summing to 43 s.", "Its runs, timed or not, include those on the perfect crystal, and the semilocal search for the defect's structures."]}}